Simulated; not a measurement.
{"formula": "Fr2MnPo2", "space_group": "Ibam", "property": "relaxed structure and formation energy", "method": {"name": "r²SCAN+rVV10", "program": "our DFT code", "known_error": "On compounds with a large volume per atom in our tests, it missed measured formation enthalpies by 0.06 eV per atom and volumes by 1.7% on average."}, "notes": ["DFT took every step of the relaxation. No distortion of lower symmetry was looked for, except any that an order of spins or orbitals brings, so the crystal may be unstable against one.", "The values with spin–orbit coupling rest on a further run, with no atom moved and the spins started along c. All the others leave it out. In our tests on six compounds, our DFT code and VASP differed by 0.01 eV per atom on average in the coupling's effect on the formation energy.", "The hull is built from a list of measured and predicted phases of these elements, in the same method. Most of those were relaxed by a learned potential and then loosely by DFT, which in a few left the potential's cell as it was.", "The density takes Po's mass number as 209.", "Our list of phases has no other structure of this formula, so none was compared.", "Nearly all the compounds of Fr and Po from which the hull is built are copies of like elements' compounds, so a missing competing phase is likelier than usual.", "Polonium and francium have no stable isotopes, so this crystal is radioactive.", "Without spin–orbit coupling, the gap in r²SCAN+rVV10 of a compound of Pb, Bi or Po can be far wider than the real one, as it is in PbTe and Bi₂Te₃.", "With spin–orbit coupling a gap in r²SCAN+rVV10 is usually too narrow, so it needn't be nearer the real one than the gap without.", "r²SCAN+rVV10 can choose the wrong magnetic order, or give one to a crystal that really has none."], "values": {"formation_energy_eV_per_atom": -0.871, "energy_above_hull_meV_per_atom": 0, "band_gap_eV": 1.61, "gap_is_direct": false, "least_direct_gap_eV": 1.77, "density_g_per_cm3": 6.46, "volume_Å3_per_atom": 47.28, "magnetic_order": "antiferromagnetic", "kind_of_order_is_decided_in_this_method": true, "net_moment_μB_per_formula_unit": 0.0, "formation_energy_with_spin_orbit_eV_per_atom": -0.801, "band_gap_with_spin_orbit_eV": 1.15, "dimensions_of_bonding": 3, "is_polar": false, "nearest_neighbours_Å": {"Mn–Po": 2.84, "Fr–Po": 3.93}, "neighbours": {"Fr": "6 Po at 3.93 to 4.25 Å, 2 Mn at 3.99 Å and 2 Fr at 4.59 Å", "Mn": "4 Po at 2.84 Å, 2 Mn at 3.67 Å and 4 Fr at 3.99 Å", "Po": "2 Mn at 2.84 Å (80° apart) and 6 Fr at 3.93 to 4.25 Å"}, "lowest_mixture_of_other_formulas": [{"formula": "Fr6MnPo4", "space_group": "P6_3mc", "share_of_atoms": 0.55, "formation_energy_eV_per_atom": -0.968, "structure_is_by_analogy": true}, {"formula": "Fr2Mn3Po4", "space_group": "Ibam", "share_of_atoms": 0.45, "formation_energy_eV_per_atom": -0.691, "structure_is_by_analogy": true}], "energy_above_that_mixture_meV_per_atom": -28}, "structure": {"cell": {"a": 8.172, "b": 15.785, "c": 7.33}, "sites": [["Fr", "8j", 0.1691, 0.3545, 0], ["Mn", "4a", 0, 0, 0.25], ["Po", "8j", 0.1816, 0.1006, 0]], "relaxed_in": "r²SCAN+rVV10", "before_relaxation": {"source": "a guess, made by putting other elements into another crystal's structure, with its cell estimated from like compounds, by learned potentials and a fit to DFT's volumes", "space_group": "Ibam", "cell": {"a": 8.234, "b": 15.862, "c": 7.453}, "sites": [["Fr", "8j", 0.1719, 0.3547, 0], ["Mn", "4a", 0, 0, 0.25], ["Po", "8j", 0.1801, 0.0995, 0]]}}, "notes_on_the_results": {"notes": ["The formation energy is relative to bcc Fr (a calculated form, as the solid has never been made), antiferromagnetic δ-Mn (lower in r²SCAN+rVV10 than its usual form) and simple cubic Po.", "The relaxed crystal is itself among the listed phases, one built by analogy with a form of Cs₂MnTe₂.", "The band gap is indirect, from the zone-boundary point k = (0, 0.5, 0.5) to Γ. The least direct gap lies at Γ. Here k is in the reciprocal axes of the conventional cell."]}, "run_times": {"relaxation_and_ground_state": ["Our DFT code, r²SCAN+rVV10 single point, 7 runs (spin-polarised): from 70 s (10 atoms, 3×3×3 k-mesh, light settings) to 2.5 min (20 atoms, 12 k-points, light settings) on 4 vCPUs (Intel Xeon), summing to 12 min.", "Our DFT code, r²SCAN+rVV10 single point, 4 runs (20 atoms, 16 k-points, spin-polarised, light settings): 22 to 56 s each on 16 vCPUs, summing to 2.5 min.", "Our DFT code, r²SCAN+rVV10 relaxation, 4 runs (10 atoms, spin-polarised): from 64 s (75 k-points, 2 steps) to 7.7 min (3×3×3 k-mesh, 13 steps) on 16 vCPUs (Intel Xeon), summing to 15 min.", "Our DFT code, r²SCAN+rVV10 single point with band energies, 2 runs (10 atoms, 75 k-points, spin-polarised): 1.9 min (bands at 18 k-points) and 2.0 min (bands at 59 k-points) on 16 vCPUs (Intel Xeon).", "Our DFT code, r²SCAN+rVV10 single point with band energies (10 atoms, 16 k-points, bands at 11 k-points, spin-polarised): 3.1 min on 4 vCPUs (Intel Xeon).", "Our DFT code, r²SCAN+rVV10+SOC single point with band energies, 2 runs (10 atoms, 16 k-points): 3.8 min (bands at 11 k-points) and 28 min (with a search for the band edges over many further k-points) on 16 vCPUs (Intel Xeon).", "Together these used 15 vCPU-hours."]}}